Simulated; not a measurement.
{"formula": "Sr2RuO4", "space_group": "I4/mmm", "property": "sound speeds, the Debye temperature, and rough estimates of the thermal conductivity", "method": {"name": "Christoffel's equation for sound, starting from the crystal as relaxed in LAK", "program": "VASP 6.6.1", "run_in": "LAK", "by_quantity": ["Debye temperature, longitudinal speed of sound, transverse speed of sound: LAK, from the elastic constants"], "in_general": "The elastic constants, from strained cells in the ground state's own method, give the speeds and the Debye temperature. Cahill's model gives the conductivity of a glass, and Slack's formula a rough one for the crystal, with no scattering calculated and the anharmonicity guessed from Poisson's ratio. In our test on 51 measured crystals, with r²SCAN's elastic constants, Slack's was typically off by a factor of 2.6, either way. The ground state's own program gives the stresses. Our own scripts fit the elastic constants to them, and apply the published formulas.", "caveats": ["The ground state's runs didn't search the filling of the open d or f shell, so a state of lower energy, perhaps with a gap, may have been missed."]}, "values": {"longitudinal_sound_speed_of_a_polycrystal_in_km/s": 6.51, "shear_sound_speed_of_a_polycrystal_in_km/s": 3.63, "Debye_mean_of_the_sound_speeds_in_km/s": 4.02, "highest_sound_speed_in_any_direction_in_km/s": 7.09, "lowest_sound_speed_in_any_direction_in_km/s": 3.17, "acoustic_impedance_of_a_polycrystal_in_MRayl": 37.1, "Debye_temperature_from_the_elastic_constants_in_K": 494, "least_lattice_thermal_conductivity_at_300_K_by_Cahill's_model_in_W/(m_K)": 1.1, "lattice_thermal_conductivity_at_300_K_by_Slack's_formula_in_W/(m_K)": null}, "structure": {"cell": {"a": 3.932, "c": 12.829}, "sites": [["Sr", "4e", 0, 0, 0.3537], ["Ru", "2a", 0, 0, 0], ["O", "4c", 0, 0.5, 0], ["O", "4e", 0, 0, 0.1618]], "relaxed_in": "LAK", "starting_structure": "a measured one from the Crystallography Open Database"}, "notes_on_the_results": {"notes": ["Sound, from the elastic constants by VASP's LAK: in a polycrystal 6.51 km/s lengthwise and 3.63 in shear, from a bulk modulus of 142 GPa, a shear modulus of 75.0 GPa and a density of 5.70 g/cm³. Its acoustic impedance is 37.1 MRayl.", "The three waves' speeds in km/s are 7.09, 3.42 and 3.17 along a; 6.53, 3.42 and 3.42 along c. Over all directions they range from 3.17 to 7.09.", "Debye temperature: 494 K, from a mean speed of 4.02 km/s, which is over the single crystal's directions and weights the slowest waves most.", "Cahill's model gives 1.10 W/(m K) at 300 K for the conductivity that its lattice would have as a glass, which is roughly the least that it could have.", "In LAK it is a metal, whose electrons carry and scatter heat, so Slack's estimate is left out."]}, "run_times": {"this_calculation": ["The learned potential PET-OMat, finite-difference Hessian to precondition DFT's relaxation, 5 runs (7 atoms): 9 to 10 s each on 4 vCPUs (AMD EPYC), summing to 46 s.", "VASP, LAK relaxation in a fixed cell for the elastic constants, 5 runs (7 atoms, 17×17×17 k-mesh, spin-polarised): from 12 min to 73 min (both of those: 3 steps) on 32 vCPUs (Intel Xeon), summing to 3.7 h.", "Together these used 120 vCPU-hours."]}}